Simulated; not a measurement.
{"layers_of": "(CH3)3CN", "formula": "C4H9N", "series": "Only the coverage changes.", "face": "ε-TaN(10-11)", "about": "Part of a network of reactions for the thermal atomic layer deposition of TaN on itself. The slab was cut from the crystal at rev-vdW-DF2's lattice (a = 5.210, c = 2.913 Å), and is 9.2 Å thick, with its lowest 58% of atoms held and N outermost. In rev-vdW-DF2 it had the lowest surface energy of 12 endings with the film's own formula, of 4 low-index faces that aren't polar, each in its smallest cell. In rev-vdW-DF2's tests of this slab with Cl, CO and an adatom, a finer k-mesh than the energies' moved an energy of adsorption by up to 0.02 eV (0.7%), a wider cell (where the site was the same) by 0.006 eV (0.3%), and more held layers by 0.03 eV (1.1%), where the percentages are of those energies' mean size. Vibrations are taken on a rigid slab, so by the reduced mass the stretch of a bond to one of its N, other than H's, can be a quarter or more too low. The film is taken to be this form of the crystal, though it may grow in another, or be amorphous.", "method": "Plane-wave PAW DFT in our DFT code. rev-vdW-DF2 made the structures and vibrations, from starts that learned potentials proposed, and r²SCAN+rVV10, optB88-vdW and RPBE are single points on those structures. optB88-vdW is close kin to rev-vdW-DF2, so their agreement shows little. RPBE has no dispersion, so it binds large fragments too weakly, to the slab and to each other. A star marks what is adsorbed. Energies are electronic, with no zero-point energy unless they say so. PET-MAD ran with D3 dispersion. The slab is Ta48N48, with its lowest 56 atoms held, in a cell of 1.12 nm² by 27.5 Å, with a dipole correction. Its k-mesh is 2×2 shifted for structures and 3×3 shifted for energies, which are extrapolated from a Gaussian smearing of 0.2 eV. Each energy had a search for lower electronic states. rev-vdW-DF2's also tested for a magnet, and the other methods have spin only where it found one. Each layer is the lowest that was found with every copy whole and touching the slab, and with no atom of the slab over about 1.8 Å from its site. It has to repeat with the cell, so an order that doesn't fit is missed. Copies may not come within bonding distance, of about 1.25 single bonds, except by metal, Si or B atoms, or as bare P. Nothing here tests a layer against breaking up, or against a compound of the film. The cell holds only a few copies, and some counts can't pack evenly in it. So where the binding jumps, and by how much, depends on the cell as well as on the ligand. ", "known_errors": ["Against 9 binding energies of H, O and small molecules on Ru, Rh and Ir, derived from measurements, the mean absolute error was 0.33 eV (29% of the mean size) in rev-vdW-DF2, 0.49 (43%) in r²SCAN+rVV10, 0.33 (29%) in optB88-vdW and 0.29 (25%) in RPBE. In rev-vdW-DF2, all of them were too strong. RPBE's error is mostly that of NH₃ and two alkanes, which it binds too weakly or not at all. In rev-vdW-DF2, 7 differences between them of over 0.2 eV (0.61 on average) were 25% off, and 100% had the right sign. So rev-vdW-DF2 missed our pass mark (0.2 eV and 25%, with differences under 50% off and 85% right in sign). Trends between faces are barely tested. No measured case had a halogen, a precursor or a large ligand, or was on Mo or a compound.", "Against the 7 densest layers seen in vacuum on Ru and Rh, the mean absolute error was 0.10 of a layer (17% of the mean size) in rev-vdW-DF2, 0.14 (23%) in r²SCAN+rVV10, 0.10 (17%) in optB88-vdW and 0.08 (14%) in RPBE. Ours end where one more molecule binds by under 30 kT, partly at assumed temperatures, and Cl's and Br's were 56% and 31% too dense in rev-vdW-DF2, though slow sticking may limit the measured ones. Against 2 measured falls of binding with coverage on Ru, the mean absolute error was 0.18 eV (41% of the mean size) in rev-vdW-DF2, 0.15 (34%) in r²SCAN+rVV10, 0.18 (40%) in optB88-vdW and 0.07 (16%) in RPBE. So rev-vdW-DF2 met our pass mark (20% in the layers, and 0.2 eV and 50% in the falls). No measured case was of a large ligand, or on Mo or a compound.", "For 42 random fragments and faces, a search twice as long from another seed differed by 0.010 eV a copy on average over 216 counts (4% of their mean change with coverage), and 0.24 at worst, where no atom of the slab had moved by over 0.8 Å. Where one had, it was 0.037 eV a copy on average over 69 counts (11% of their mean change with coverage), and 0.23 at worst.", "In 54 random cases with no spin in the narrower cells, VASP's r²SCAN+rVV10 gave the changes in a copy's mean energy with coverage within 0.011 eV of this program's on average (2.4% of their mean size), and 0.05 eV at worst."], "search": "At each count the learned potential PET-MAD began 48 to 96 relaxations, of ordered and random arrangements and of changes to the lowest. Another learned potential also ranked the lowest, with short anneals. DFT relaxed up to 4 of each count, and a lower one may exist.", "reaction": "4 CH4(g) + NH3(g) → (CH3)3CN* + 5 H2(g)", "how_to_read": "A further copy's energy is the mean for those added since the row before. Structures have z from the clean slab's highest atom, and leave out H. Distances between copies leave out H.", "clean_face_in_rev-vdW-DF2": {"sides_Å": [[10.74, 0.0], [0.0, 10.42]], "repeats_of_its_smallest_cell": 4, "work_function_eV": 4.28, "highest_atoms_Å": "N 3.90 6.23 -2.36; N 9.27 8.84 -2.36; N 3.90 1.02 -2.36; N 9.27 3.63 -2.36; N 3.04 3.61 -1.82; N 8.41 6.21 -1.82; N 3.04 8.82 -1.82; N 8.41 1.00 -1.82; Ta 4.98 2.63 -1.22; Ta 10.35 5.23 -1.22; Ta 4.98 7.84 -1.22; Ta 10.35 0.02 -1.22; Ta 1.49 2.60 -0.89; Ta 6.86 5.21 -0.89; Ta 1.49 7.81 -0.89; Ta 6.86 0.00 -0.89; N 1.63 5.80 -0.83; N 7.01 8.41 -0.83; N 1.64 0.59 -0.83; N 7.01 3.20 -0.83; Ta 3.73 5.24 -0.56; Ta 9.10 7.85 -0.56; Ta 3.73 0.03 -0.56; Ta 9.10 2.64 -0.56; N 10.74 3.59 0.00; N 5.37 6.20 0.00; N 10.74 8.80 0.00; N 5.37 0.99 0.00"}, "layers": [{"copies": 1, "per_nm²": 0.9, "each_further_copy_eV": {"rev-vdW-DF2": 0.56, "r²SCAN+rVV10": 0.74, "optB88-vdW": 0.38, "RPBE": 2.44, "range": "2.06 eV, 200% of their mean size (0.36 eV without RPBE)", "signs": "agree"}, "in_rev-vdW-DF2": {"copies_by_their_bonds": {"N to 3 Ta": 1}, "bonds_to_the_slab_Å": {"N–Ta": "2.10 to 2.43"}, "mean_bader_charge_e": -1.03, "work_function_eV": 3.8, "largest_move_of_a_slab_atom_Å": 0.13, "structure_Å": "C 2.85 9.65 2.49; C 3.62 8.44 1.92; C 2.96 7.14 2.39; C 5.08 8.48 2.40; N 3.54 8.54 0.44"}}, {"copies": 2, "per_nm²": 1.8, "each_further_copy_eV": {"rev-vdW-DF2": 0.62, "r²SCAN+rVV10": 0.86, "optB88-vdW": 0.4, "RPBE": 2.48, "range": "2.08 eV, 191% of their mean size (0.46 eV without RPBE)", "signs": "agree"}, "mean_of_all_copies_eV": {"rev-vdW-DF2": 0.59, "r²SCAN+rVV10": 0.8, "optB88-vdW": 0.39, "RPBE": 2.46}, "in_rev-vdW-DF2": {"copies_by_their_bonds": {"N to 3 Ta": 1, "N to 2 Ta": 1}, "bonds_to_the_slab_Å": {"N–Ta": "2.03 to 2.65"}, "to_the_nearest_other_copy_Å": "3.76", "mean_bader_charge_e": -0.98, "work_function_eV": 3.64, "largest_move_of_a_slab_atom_Å": 0.16, "structure_Å": "C 7.66 1.41 2.76; C 8.63 0.48 2.01; C 8.19 -0.97 2.26; C 10.05 0.69 2.54; N 8.57 0.82 0.57; C 2.91 1.77 2.38; C 3.19 3.25 2.07; C 4.58 3.63 2.60; C 2.12 4.13 2.76; N 3.13 3.52 0.62"}}, {"copies": 3, "per_nm²": 2.7, "each_further_copy_eV": {"rev-vdW-DF2": 0.97, "r²SCAN+rVV10": 1.14, "optB88-vdW": 0.74, "RPBE": 3.3, "range": "2.56 eV, 167% of their mean size (0.40 eV without RPBE)", "signs": "agree"}, "mean_of_all_copies_eV": {"rev-vdW-DF2": 0.72, "r²SCAN+rVV10": 0.91, "optB88-vdW": 0.51, "RPBE": 2.74}, "in_rev-vdW-DF2": {"copies_by_their_bonds": {"N to 3 Ta": 2, "N to 2 Ta": 1}, "bonds_to_the_slab_Å": {"N–Ta": "2.02 to 2.70"}, "to_the_nearest_other_copy_Å": "3.26 to 3.60", "mean_bader_charge_e": -0.99, "work_function_eV": 3.42, "largest_move_of_a_slab_atom_Å": 0.2, "structure_Å": "C 2.19 9.30 2.74; C 3.22 8.40 2.04; C 2.88 6.93 2.34; C 4.63 8.73 2.56; N 3.17 8.68 0.58; C 9.83 5.92 2.68; C 8.44 5.69 2.08; C 7.35 6.40 2.90; C 8.10 4.20 2.17; N 8.42 6.13 0.67; C 7.49 1.04 2.68; C 8.78 0.53 2.02; C 8.85 -0.96 2.33; C 10.04 1.19 2.60; N 8.70 0.78 0.55"}}, {"copies": 4, "per_nm²": 3.6, "each_further_copy_eV": {"rev-vdW-DF2": 1.03, "r²SCAN+rVV10": 1.21, "optB88-vdW": 0.77, "RPBE": 3.43, "range": "2.66 eV, 165% of their mean size (0.44 eV without RPBE)", "signs": "agree"}, "mean_of_all_copies_eV": {"rev-vdW-DF2": 0.8, "r²SCAN+rVV10": 0.99, "optB88-vdW": 0.58, "RPBE": 2.91}, "in_rev-vdW-DF2": {"copies_by_their_bonds": {"N to 2 Ta": 4}, "bonds_to_the_slab_Å": {"N–Ta": "2.03 to 2.27"}, "to_the_nearest_other_copy_Å": "3.33", "mean_bader_charge_e": -0.97, "work_function_eV": 3.35, "largest_move_of_a_slab_atom_Å": 0.18, "structure_Å": "C 1.91 8.94 2.84; C 3.11 8.35 2.08; C 2.98 6.84 2.22; C 4.44 8.77 2.71; N 3.08 8.73 0.65; C 9.81 6.17 2.71; C 8.48 5.74 2.08; C 7.28 6.34 2.84; C 8.34 4.23 2.22; N 8.45 6.12 0.65; C 7.28 1.13 2.84; C 8.48 0.53 2.08; C 8.34 -0.98 2.22; C 9.81 0.95 2.71; N 8.45 0.92 0.65; C 4.44 3.55 2.71; C 3.11 3.14 2.08; C 1.91 3.74 2.84; C 2.97 1.63 2.22; N 3.08 3.52 0.65"}}, {"copies": 5, "per_nm²": 4.5, "each_further_copy_eV": {"rev-vdW-DF2": 7.76, "r²SCAN+rVV10": 8.0, "optB88-vdW": 7.64, "RPBE": 11.01, "range": "3.37 eV, 39% of their mean size (0.36 eV without RPBE)", "signs": "agree"}, "mean_of_all_copies_eV": {"rev-vdW-DF2": 2.19, "r²SCAN+rVV10": 2.39, "optB88-vdW": 1.99, "RPBE": 4.53}, "in_rev-vdW-DF2": {"copies_by_their_bonds": {"N to 2 Ta": 3, "N to 1 Ta": 1, "N to 1 N and 1 Ta": 1}, "bonds_to_the_slab_Å": {"N–N": "1.47", "N–Ta": "1.86 to 2.24"}, "to_the_nearest_other_copy_Å": "2.95 to 3.12", "mean_bader_charge_e": -0.82, "work_function_eV": 3.4, "largest_move_of_a_slab_atom_Å": 0.3, "structure_Å": "C 1.74 9.52 3.12; C 2.93 8.81 2.47; C 2.53 7.35 2.29; C 4.12 8.89 3.42; N 3.21 9.37 1.17; C 9.20 7.46 2.69; C 8.19 6.39 2.25; C 6.77 6.82 2.64; C 8.53 5.15 3.10; N 8.30 6.24 0.76; C 7.81 1.53 3.26; C 8.15 0.53 2.14; C 7.16 -0.61 2.28; C 9.58 0.11 2.42; N 8.13 1.00 0.74; C 4.05 4.36 2.98; C 4.65 3.37 1.96; C 4.46 1.93 2.51; C 6.14 3.63 1.94; N 4.11 3.57 0.59; C -0.12 2.93 3.80; C 0.33 3.29 2.36; C 1.50 2.36 2.07; C 0.78 4.76 2.32; N -0.64 3.13 1.24"}}], "denser_layers": "The search stopped once further copies bound over 3.5 eV more weakly than a lone one on PET-MAD. Beyond 4 in the cell further copies bind over 3.5 eV more weakly than a lone one in rev-vdW-DF2, so those rows are forced packings. A real layer may saturate well before that.", "whether_the_methods_agree_on_further_copies": {"margin_eV": 0.05, "on_each_member's_sign": {"agree": 5, "disagree": 0}, "on_each_pair's_order": {"agree": 8, "disagree": 0, "too_close_to_tell": 2}}, "run_times": ["a search for a fragment's layers with the learned potential PET-MAD (166 atoms): 1,630 s on 16 vCPUs (Intel Xeon).", "anneals by molecular dynamics, and relaxations with a learned potential, and not DFT, 5 runs (110 to 166 atoms): 121 to 140 s each on one shared H100.", "relaxations with a learned potential, and not DFT, 5 runs (110 to 166 atoms): 2 to 3 s each on one shared H100.", "rev-vdW-DF2 relaxation of a slab in our DFT code, 19 runs (96 to 166 atoms): 72 to 948 s each on 16 vCPUs (AMD EPYC, Intel Xeon).", "rev-vdW-DF2 single point on a slab in our DFT code, with a search for lower electronic states, 5 runs (96 to 166 atoms): 88 to 1,010 s each on 16 vCPUs (AMD EPYC, Intel Xeon).", "r²SCAN+rVV10 single point on a slab in our DFT code, with a search for lower electronic states, 6 runs (96 to 166 atoms): 280 to 626 s each on 16 vCPUs (AMD EPYC, Intel Xeon).", "optB88-vdW single point on a slab in our DFT code, with a search for lower electronic states, 6 runs (96 to 166 atoms): 120 to 246 s each on 16 vCPUs (AMD EPYC, Intel Xeon).", "RPBE single point on a slab in our DFT code, with a search for lower electronic states, 6 runs (96 to 166 atoms): 91 to 123 s each on 16 vCPUs (AMD EPYC, Intel Xeon).", "a run of our DFT code that needed more memory, 2 runs (138 to 152 atoms): 390 to 1,995 s each on 16 vCPUs (AMD EPYC, Intel Xeon).", "rev-vdW-DF2 single point on a slab in our DFT code, with a search for lower electronic states, 2 runs (138 to 152 atoms): 565 to 573 s each on 32 vCPUs (Intel Xeon)."]}